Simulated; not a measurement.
{"material": "amorphous SiO₂/largely crystalline HfO₂ with an oxide layer of 75% Na and 25% Mo", "family": "dipole layers between amorphous silica and largely crystalline hafnia", "design": {"dopant": "Na", "codopant": "Mo", "share": 25}, "added_cations_1e14_per_cm2": {"Mo": 1.81, "Na": 5.44}, "method": "Learned potentials made this structure. NEP89 quenched the two films, and PET-MAD relaxed them, and then, with every mass set to 25 u, melted the middle of the stack at 5000 K, held it at 3200 K for 4.5 ps, cooled it to 1400 K in 9 ps and then to 100 K, and relaxed it. r²SCAN at 500 eV (PAW, Γ point, dipole correction) then relaxed it for up to 12 steps, towards 0.12 eV/Å. Atoms tagged 0 stayed where the potentials put them, and those tagged 2 moved as one body. The undoped stacks' and crystalline oxides' values were calculated beforehand in the DFT code, with the same PAW files. A threshold shift is the vacuum step of a blank, which is the same stack with a layer of HfO₂, less this stack's.", "check_against_measurements": "This method missed its check: for six elements, differences between mean shifts were 0.32 V off, where 0.25 was allowed and predicting no change gives 0.44. That supports a large change's direction, and not its size. The other quantities are unchecked. No measured shift was compared for Mo. No measured shift was compared for Na.", "limits": "There is no silicon channel, gate metal or fixed charge, and the layer was put at the interface by hand. The potentials have no explicit long-range electrostatics. PET-MAD's energies favour large dipoles more than r²SCAN's do, so it probably exaggerates differences between layers. The slab's free faces can set its gap. The melt's height is fixed by an assumed volume for each oxide, which the added thickness mostly repeats.", "note": "This is one small glass. Its step scatters from glass to glass by 0.6 to 1.2 V, depending on the layer, so only the mean of many is a prediction. A state's shares are as the DFT code divides it among the atoms, and another division would give other shares.", "zero_of_the_shifts": "The blank only adds HfO₂ to HfO₂, which should shift nothing, yet its vacuum step lies 0.26 ± 0.05 V from that of the stack with no layer, for an unknown cause. So the zero of these shifts is unsure by about that much, and those from the blank were mostly more negative than the measured ones.", "threshold_shift_of_all_cells_V": {"mean": -1.388, "standard_error": 0.07, "cells": 127, "mean_from_the_stack_with_no_layer": -1.122}, "r2SCAN": {"vacuum_step_hafnia_less_silica_eV": 0.511, "slab_gap_eV": 1.907, "highest_filled_state_shares": {"O": 0.95, "Si": 0.0, "Hf": 0.05, "Na": 0.0, "Mo": 0.0}, "lowest_empty_state_shares": {"O": 0.41, "Si": 0.01, "Hf": 0.03, "Na": 0.0, "Mo": 0.56}, "threshold_shift_V": -2.137, "largest_force_left_eV_per_angstrom": 0.065, "dopants": {"Mo": {"effective_coordination_number": 3.94, "oxygen_bond_angstrom": 1.764, "share_of_its_oxygens_on_Si": 0.12, "share_of_its_oxygens_on_Hf": 0.75}, "Na": {"effective_coordination_number": 3.75, "oxygen_bond_angstrom": 2.347, "share_of_its_oxygens_on_Si": 0.56, "share_of_its_oxygens_on_Hf": 0.56}}, "Si_O_Si_bridges": 44, "oxygens_on_one_Si": 8, "O_O_bonds": 0}, "structure_from_the_learned_potentials": {"cell_angstrom": [10.5, 10.5, 29.0], "elements": "O Si O O O O O O O O O O O Si Si Si O O Si Si O O O O Si Si O Si Si O Si O Si O O O O Si O Si Si O O O Si O O O O O Si O O O O O O O Si O Si O Si O O Si Si Si Si O O O O Hf O O O Hf O O O Hf O O Hf O O Hf Hf O O Hf O O O O Hf O O O O Hf Hf O Hf O Hf Hf O Hf O O O Hf O O Hf O O Hf O O O Hf Hf O Hf O O O O Hf Hf O O Hf O O O O O Hf O O O O Na Na O O O Na O O Na Na Na O Mo Mo O", "tags": "10011000111011110011001000001110011011000111110101101001111000011100110012112122211122112221111112212122222121121222112122112111221221122111222111111111111111111", "positions_angstrom": [[7.418, 8.966, 11.918], [8.002, 7.991, 6.126], [7.133, 3.147, 7.497], [8.039, 6.469, 9.535], [1.173, 6.332, 10.649], [8.863, 3.274, 5.589], [6.727, 7.056, 5.739], [1.797, 2.548, 8.576], [9.639, 7.443, 12.086], [0.811, 5.172, 15.413], [2.813, 7.086, 15.215], [3.029, 1.208, 6.662], [9.826, 10.114, 12.188], [6.044, 9.868, 12.111], [9.653, 3.423, 11.716], [1.287, 6.692, 14.835], [7.755, 9.486, 5.464], [6.931, 1.698, 5.24], [4.943, 4.751, 11.486], [3.673, 6.637, 16.563], [6.109, 5.636, 7.872], [7.339, 0.576, 7.6], [10.257, 3.497, 10.216], [2.779, 5.827, 8.477], [5.842, 5.8, 6.285], [6.678, 1.872, 8.367], [9.803, 2.257, 8.045], [6.895, 0.259, 6.042], [4.537, 8.817, 9.537], [1.355, 6.531, 13.214], [0.294, 6.311, 12.019], [10.271, 7.116, 8.257], [10.006, 3.238, 6.726], [7.223, 8.299, 17.529], [5.31, 3.13, 11.376], [5.298, 10.439, 6.044], [6.005, 5.503, 10.554], [6.764, 2.329, 11.393], [10.113, 4.796, 7.172], [2.876, 5.554, 6.878], [8.895, 7.682, 8.915], [5.057, 9.822, 10.732], [7.146, 1.96, 9.875], [1.915, 0.409, 12.348], [9.016, 8.868, 11.583], [10.364, 2.186, 12.467], [8.03, 8.326, 7.71], [3.488, 5.208, 10.924], [1.516, 6.285, 6.293], [5.136, 5.081, 13.041], [0.467, 0.751, 11.864], [4.183, 9.732, 8.209], [6.482, 0.961, 12.19], [0.881, 2.665, 6.077], [4.234, 6.1, 6.154], [9.197, 8.843, 9.976], [0.194, 7.732, 15.276], [3.308, 7.849, 10.057], [2.68, 6.323, 10.016], [3.01, 3.944, 6.684], [10.464, 6.344, 6.833], [6.355, 4.455, 5.47], [4.367, 0.51, 7.247], [10.012, 4.888, 12.35], [0.437, 0.979, 10.208], [6.448, 6.351, 9.269], [2.219, 2.569, 6.996], [7.271, 3.165, 5.884], [0.334, 2.288, 9.284], [5.75, 7.805, 9.232], [9.401, 7.14, 5.827], [5.075, 1.674, 8.15], [1.193, 0.686, 17.713], [9.135, 10.098, 23.332], [3.532, 4.875, 19.819], [8.061, 4.498, 19.646], [5.635, 8.634, 21.939], [9.343, 6.045, 19.588], [2.135, 0.857, 21.752], [2.136, 3.383, 21.94], [7.386, 0.891, 23.708], [5.559, 7.889, 18.878], [6.411, 9.709, 19.615], [7.797, 6.865, 14.999], [7.384, 7.516, 22.229], [3.884, 6.142, 23.7], [4.691, 5.487, 16.037], [2.143, 3.422, 19.622], [2.136, 10.1, 23.334], [3.886, 8.95, 23.76], [9.133, 0.852, 21.749], [5.533, 1.07, 19.315], [0.798, 4.965, 19.453], [2.599, 6.03, 17.58], [0.405, 2.44, 20.099], [9.496, 9.432, 17.234], [9.711, 0.921, 16.966], [3.886, 0.892, 23.704], [2.136, 8.632, 21.941], [7.836, 7.519, 19.989], [5.636, 6.108, 21.747], [5.133, 4.022, 14.792], [3.885, 2.267, 22.233], [9.135, 3.378, 21.944], [5.635, 4.851, 23.329], [7.382, 3.702, 23.759], [3.884, 7.518, 22.23], [8.954, 2.656, 19.515], [7.384, 8.95, 23.755], [5.542, 4.298, 19.745], [3.82, 10.45, 18.758], [0.387, 3.699, 23.759], [7.108, 2.156, 20.174], [5.636, 10.101, 23.332], [9.137, 8.629, 21.941], [0.383, 6.14, 23.709], [8.914, 7.7, 16.277], [4.489, 7.909, 17.16], [9.139, 6.101, 21.748], [2.164, 6.633, 19.474], [2.13, 6.106, 21.75], [3.886, 3.701, 23.758], [2.204, 3.24, 17.54], [8.25, 9.27, 18.955], [0.385, 7.512, 22.234], [3.005, 9.975, 15.992], [6.897, 2.215, 16.477], [5.231, 9.357, 13.358], [0.386, 8.949, 23.76], [7.385, 6.143, 23.7], [6.993, 4.002, 15.384], [2.135, 4.85, 23.332], [7.384, 2.264, 22.234], [8.977, 0.675, 18.894], [3.885, 7.616, 20.045], [0.386, 2.264, 22.233], [5.635, 3.384, 21.938], [8.256, 0.989, 15.661], [4.005, 2.394, 20.066], [5.81, 3.147, 18.168], [5.638, 0.858, 21.752], [9.135, 4.849, 23.332], [0.383, 0.889, 23.704], [5.841, 5.965, 18.8], [0.482, 2.289, 15.594], [2.929, 3.472, 14.787], [3.588, 1.272, 11.182], [8.718, 4.926, 14.369], [8.86, 2.768, 17.519], [6.17, 0.672, 17.506], [5.288, 2.114, 15.238], [2.896, 9.45, 13.735], [1.853, 8.44, 18.218], [8.017, 3.239, 11.916], [7.031, 5.502, 17.012], [5.363, 10.06, 15.646], [6.1, 7.248, 13.718], [9.238, 6.337, 17.636], [2.496, 9.972, 17.659], [1.609, 3.566, 15.904], [0.34, 7.409, 20.106]]}, "structure_after_r2SCAN": {"cell_angstrom": [10.5, 10.5, 29.0], "elements": "O Si O O O O O O O O O O O Si Si Si O O Si Si O O O O Si Si O Si Si O Si O Si O O O O Si O Si Si O O O Si O O O O O Si O O O O O O O Si O Si O Si O O Si Si Si Si O O O O Hf O O O Hf O O O Hf O O Hf O O Hf Hf O O Hf O O O O Hf O O O O Hf Hf O Hf O Hf Hf O Hf O O O Hf O O Hf O O Hf O O O Hf Hf O Hf O O O O Hf Hf O O Hf O O O O O Hf O O O O Na Na O O O Na O O Na Na Na O Mo Mo O", "tags": "10011000111011110011001000001110011011000111110101101001111000011100110012112122211122112221111112212122222121121222112122112111221221122111222111111111111111111", "positions_angstrom": [[7.402, 9.025, 11.911], [8.002, 7.991, 6.126], [7.133, 3.147, 7.497], [8.044, 6.463, 9.515], [1.193, 6.388, 10.669], [8.863, 3.274, 5.589], [6.727, 7.056, 5.739], [1.797, 2.548, 8.576], [9.597, 7.452, 12.068], [0.778, 5.653, 15.536], [2.749, 7.595, 15.214], [3.029, 1.208, 6.662], [9.813, 10.136, 12.177], [6.052, 9.941, 12.115], [9.683, 3.485, 11.735], [1.243, 7.111, 14.841], [7.755, 9.486, 5.464], [6.931, 1.698, 5.24], [4.947, 4.82, 11.494], [3.682, 7.157, 16.54], [6.109, 5.636, 7.872], [7.339, 0.576, 7.6], [10.289, 3.535, 10.224], [2.779, 5.827, 8.477], [5.842, 5.8, 6.285], [6.678, 1.872, 8.367], [9.803, 2.257, 8.045], [6.895, 0.259, 6.042], [4.56, 8.838, 9.543], [1.333, 6.736, 13.246], [0.318, 6.386, 12.045], [10.271, 7.116, 8.257], [10.006, 3.238, 6.726], [7.222, 8.874, 17.515], [5.328, 3.205, 11.418], [5.298, 10.439, 6.044], [5.991, 5.526, 10.518], [6.784, 2.409, 11.396], [10.113, 4.796, 7.172], [2.876, 5.554, 6.878], [8.895, 7.682, 8.915], [5.077, 9.849, 10.726], [7.129, 2.011, 9.871], [1.895, 0.462, 12.351], [8.994, 8.891, 11.586], [10.35, 2.216, 12.466], [8.03, 8.326, 7.71], [3.479, 5.221, 10.923], [1.516, 6.285, 6.293], [5.145, 5.256, 13.012], [0.444, 0.784, 11.864], [4.183, 9.732, 8.209], [6.508, 1.029, 12.168], [0.881, 2.665, 6.077], [4.234, 6.1, 6.154], [9.18, 8.848, 9.972], [0.138, 8.184, 15.157], [3.339, 7.856, 10.045], [2.688, 6.343, 10.018], [3.01, 3.944, 6.684], [10.464, 6.344, 6.833], [6.355, 4.455, 5.47], [4.367, 0.51, 7.247], [10.092, 4.935, 12.379], [0.397, 1.001, 10.209], [6.452, 6.374, 9.256], [2.219, 2.569, 6.996], [7.271, 3.165, 5.884], [0.332, 2.31, 9.292], [5.778, 7.838, 9.21], [9.401, 7.14, 5.827], [5.075, 1.674, 8.15], [1.244, 1.165, 17.756], [9.138, 10.648, 23.328], [3.544, 5.412, 19.837], [8.101, 5.033, 19.624], [5.638, 9.185, 21.935], [9.363, 6.588, 19.589], [2.138, 1.408, 21.748], [2.139, 3.933, 21.936], [7.389, 1.442, 23.704], [5.563, 8.435, 18.893], [6.454, 10.242, 19.652], [7.77, 7.373, 15.02], [7.387, 8.066, 22.225], [3.886, 6.692, 23.696], [4.736, 6.101, 15.893], [2.153, 3.956, 19.673], [2.139, 10.65, 23.33], [3.889, 9.5, 23.756], [9.136, 1.402, 21.745], [5.545, 1.576, 19.37], [0.812, 5.508, 19.438], [2.665, 6.483, 17.568], [0.41, 2.982, 20.102], [9.543, 9.951, 17.235], [9.766, 1.436, 16.99], [3.888, 1.442, 23.7], [2.138, 9.183, 21.937], [7.834, 8.052, 19.978], [5.639, 6.659, 21.743], [5.132, 4.428, 14.852], [3.888, 2.817, 22.229], [9.138, 3.928, 21.94], [5.638, 5.401, 23.325], [7.385, 4.252, 23.755], [3.887, 8.068, 22.226], [8.965, 3.185, 19.532], [7.387, 9.5, 23.751], [5.552, 4.838, 19.73], [3.872, 10.886, 18.788], [0.39, 4.249, 23.755], [7.094, 2.725, 20.159], [5.639, 10.651, 23.328], [9.14, 9.179, 21.937], [0.386, 6.69, 23.705], [8.896, 8.244, 16.264], [4.489, 8.433, 17.144], [9.142, 6.652, 21.744], [2.18, 7.153, 19.458], [2.132, 6.656, 21.746], [3.889, 4.251, 23.754], [2.211, 3.713, 17.597], [8.278, 9.799, 18.953], [0.388, 8.063, 22.23], [3.061, 10.526, 16.007], [6.957, 2.725, 16.523], [5.198, 9.552, 13.376], [0.389, 9.499, 23.756], [7.388, 6.693, 23.696], [6.998, 4.502, 15.41], [2.138, 5.4, 23.328], [7.387, 2.815, 22.23], [8.987, 1.205, 18.896], [3.883, 8.152, 20.033], [0.389, 2.814, 22.229], [5.638, 3.934, 21.934], [8.305, 1.497, 15.693], [4.012, 2.921, 20.054], [5.823, 3.746, 18.121], [5.641, 1.408, 21.748], [9.138, 5.4, 23.328], [0.386, 1.44, 23.7], [5.842, 6.518, 18.798], [0.511, 2.776, 15.617], [2.956, 3.972, 14.866], [3.679, 1.321, 11.428], [8.751, 5.437, 14.459], [8.918, 3.291, 17.534], [6.206, 1.211, 17.564], [5.347, 2.536, 15.256], [2.902, 9.703, 13.9], [1.87, 8.903, 18.148], [8.042, 3.324, 11.876], [7.01, 6.059, 17.004], [5.437, 10.557, 15.698], [5.831, 7.489, 14.059], [9.236, 6.907, 17.634], [2.545, 10.452, 17.669], [1.622, 4.056, 15.978], [0.353, 7.958, 20.097]]}, "run_times": ["melt and quench of 2 cells with the learned potential PET-MAD, 64 runs (161 atoms): 1,928 to 7,036 s each on 4 vCPUs (AMD EPYC, Intel Xeon).", "r²SCAN relaxation, 127 runs (161 atoms): 103 to 718 s each on 16 vCPUs (AMD EPYC, Intel Xeon).", "HSE06 single point, 4 runs (161 atoms): 745 to 790 s each on 16 vCPUs (AMD EPYC, Intel Xeon)."]}